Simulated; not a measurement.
{"formula": "CsK2Sb", "space_group": "Fm-3m", "property": "orbital make-up of the electronic states", "method": {"name": "r²SCAN+rVV10, with Löwdin's projections of the states", "program": "our DFT code", "known_error": "In our tests on 61 crystals, our DFT code and VASP agreed within 0.05 eV on a centre and 1 point on a share nine times in ten, but another choice of orbitals often changes a share by 10 to 60% of itself, and typically moves a centre by 0.1 eV, or by 0.3 for an early metal's d and 0.7 for a metal's p."}, "notes": ["Our DFT code projects the states on free atoms' orbitals, made orthogonal by Löwdin's method, and our own script averages over energy, so counts and shares are approximate.", "A shell's centre is the mean energy of the middle 80% of its filled states, over all its element's atoms, and its marks are the means around their 10% and 90% points. Its count includes its share of the bonds, so a formally empty shell has one too.", "Energies are from the valence-band top, and states are counted down to −17 eV. A shell may have gaps between its marks, so its centre is a mean and needn't be a level. Weight in a distant band can pull a mark far out, and the centre too.", "The shares of the highest filled and the lowest empty state are means over any states that are degenerate with them. Those within 0.3 eV can differ, since a flatter band nearby can outweigh that state.", "The empty d shell of Cs isn't projected on, so the other atoms' shares take in part of that weight.", "These states are calculated without spin–orbit coupling, which would split Cs 5p and Sb 5p.", "The remaining notes are on the crystal's structure and ground state.", "The gap in r²SCAN+rVV10 is typically 20 to 30% too narrow, by our tests.", "With spin–orbit coupling a gap in r²SCAN+rVV10 is usually too narrow, so it needn't be nearer the real one than the gap without."], "caution": "Some of these results are doubtful; see the notes after them.", "structure": {"cell": {"a": 8.547}, "sites": [["Cs", "4a", 0, 0, 0], ["K", "8c", 0.25, 0.25, 0.25], ["Sb", "4b", 0.5, 0.5, 0.5]], "relaxed_in": "r²SCAN+rVV10", "starting_structure": "a calculated one from the Materials Project"}, "values": {"filled_shells": {"Cs 5p": {"electrons_per_atom": 6.0, "centre_eV": -10.06, "lower_mark_eV": -10.1, "upper_mark_eV": -10.0}, "K 3p": {"electrons_per_atom": 6.0, "centre_eV": -14.86, "lower_mark_eV": -14.9, "upper_mark_eV": -14.8}, "Sb 5s": {"electrons_per_atom": 1.8, "centre_eV": -7.23, "lower_mark_eV": -7.3, "upper_mark_eV": -7.2}, "Sb 5p": {"electrons_per_atom": 4.8, "centre_eV": -0.41, "lower_mark_eV": -0.9, "upper_mark_eV": -0.1}}, "shares_within_0.3_eV_of_the_valence_band_top_percent": {"Sb 5p": 89, "the rest": 10}, "shares_within_0.3_eV_of_the_conduction_band_bottom_percent": {"Sb 5p": 4, "Sb 5s": 3, "the rest": 93}, "shares_of_the_highest_filled_state_percent": {"Sb 5p": 94, "the rest": 6}, "shares_of_the_lowest_empty_state_percent": {"Sb 5s": 30, "the rest": 70}}, "ground_state": {"method": "r²SCAN+rVV10", "program": "our DFT code", "energy_above_hull_meV_per_atom": 0, "magnetic_order": "none"}, "notes_on_the_results": {"notes": ["The highest energy at which Cs 5p holds most of the states is −10.02 eV, and the next band begins 2.55 eV above that. The highest energy at which K 3p holds most of the states is −14.77 eV, and the next band begins 4.60 eV above that.", "The rest of the states lies in shells that aren't named, such as most elements' outer s, or in no orbital, as between the atoms. At the conduction-band bottom it is so large that the named shells are a poor description. Most metals' empty p shells aren't projected on, so their neighbours' counts and shares take in part of that weight."]}, "run_times": {"this_property": ["Our DFT code, r²SCAN+rVV10 single point with density of states (4 atoms, 5×5×5 k-mesh, 11×11×11 k-mesh for the density of states): 10 s on 4 vCPUs (AMD EPYC)."]}}